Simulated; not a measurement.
{"formula": "K2SnO2", "space_group": "P2_12_12_1", "property": "spin–orbit splittings at the band edges", "method": {"name": "r²SCAN with spin–orbit coupling", "program": "dft", "known_error": "In our tests on 11 semiconductors with no atom heavier than tellurium, r²SCAN's split-off energies were typically 5% under the measured ones (in Carrier and Wei, arXiv:cond-mat/0403409), while its gaps are usually too narrow, and its spin splittings have had only one test against measurement (Sakano et al., arXiv:1205.3005)."}, "notes": ["The bands, and so the gap, were made self-consistent with spin–orbit coupling, with no atom moved.", "Coordinates of k are in the reciprocal axes of the conventional cell.", "The remaining notes are on the crystal's structure and ground state.", "The gap in r²SCAN is typically 20 to 30% too narrow, by our tests."], "structure": {"cell": {"a": 5.574, "b": 7.226, "c": 10.799}, "sites": [["K", "4a", -0.0007, 0.1367, 0.2372], ["K", "4a", 0.0068, 0.1129, 0.9176], ["Sn", "4a", 0.0092, 0.608, 0.94], ["O", "4a", 0.0132, 0.4091, 0.0694], ["O", "4a", 0.1308, 0.3159, 0.4487]], "relaxed_in": "r²SCAN", "starting_structure": "a calculated one from the Materials Cloud three-dimensional crystals database, as copied in the data set Massive Atomic Diversity"}, "values": {"r²SCAN_gap_without_the_coupling_eV": 2.67, "r²SCAN_gap_with_the_coupling_eV": 2.67, "valence_top_at": "Γ", "conduction_bottom_at": "near k = (0, 0, 0.08)", "valence_spin_splitting_meV": 0, "valence_spin_splitting_coefficient_α_eV_Å": 0.06, "conduction_spin_splitting_meV": 9, "conduction_spin_splitting_coefficient_α_eV_Å": 0.1}, "ground_state": {"method": "r²SCAN", "program": "dft", "energy_above_hull_meV_per_atom": 0, "magnetic_order": "none"}, "notes_on_the_results": {"notes": ["Without the coupling, neither edge is a threefold level that lies clear of the other bands, so no split-off energy is given.", "Spins at the valence edge: the band's two branches lie within 1 meV of each other. Near Γ they part by 2αk, with a linear coefficient α of 0.06 eV Å along [1 0 0] and next to nothing across it. The spins keep mostly to one axis, along [1 0 0]. Their component along it makes up 98% of their squared length, with each direction of k weighted by its splitting squared. Rashba's pattern makes up 0% of the spins' squared length, with the same weights.", "Spins at the conduction edge: the band's two branches lie 9.4 meV apart. The edge lies 0.048 Å⁻¹ from Γ, where time reversal makes them meet, and 2.7 meV lower than the band there. Near Γ they part by 2αk, with a linear coefficient α of 0.10 eV Å along [0 0 1], under 0.05 along [0 1 0], and next to nothing at right angles to both. The spins keep mostly to one axis, along [0 0 1]. Their component along it makes up 90% of their squared length, with each direction of k weighted by its splitting squared. Rashba's pattern makes up 0% of the spins' squared length, with the same weights."]}, "run_times": {"this_property": ["r²SCAN+SOC single point with band energies (20 atoms, 24 k-points, with a search for the band edges over many further k-points): 1.9 min on 16 vCPUs (AMD EPYC)."]}}